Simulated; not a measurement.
{"formula": "La2Ag2Zn3", "space_group": "C2/m", "property": "relaxed structure and formation energy", "method": {"name": "r²SCAN", "program": "dft", "known_error": "On alloys and other crystals with few anions or none in our tests, it missed measured formation enthalpies by 0.05 eV per atom and volumes by 1.5% on average. Its competing phases and elements may have used any of our builds. Put on one zero, their energies agreed within 0.13 meV per atom in nine of ten, but about one magnetic run in fifty ended in another state."}, "notes": ["The hull is built from a list of measured and predicted phases of these elements, in the same method. Most of those were relaxed by a learned potential and then loosely by DFT, which in a few left the potential's cell as it was.", "In our tests the cohesive energies of 22 transition metals missed by 0.4 eV per atom on average, and a compound carries its elements' errors in proportion.", "The states at the Fermi level are averaged over about 0.1 eV.", "A label such as Zn1 counts that element's sites, in the structure's order.", "The formation energy is relative to double hcp La, fcc Ag and hcp Zn.", "Our list of phases has no other structure of this formula, so none was compared."], "values": {"formation_energy_eV_per_atom": -0.31, "energy_above_hull_meV_per_atom": 38, "cohesive_energy_eV_per_atom": 2.88, "band_gap_eV": 0.0, "states_at_fermi_level_per_eV_per_atom": 0.58, "unenhanced_sommerfeld_coefficient_mJ_per_K2_per_mol_of_atoms": 1.36, "density_g_per_cm3": 7.48, "volume_Å3_per_atom": 21.86, "magnetic_order": "none", "dimensions_of_bonding": 3, "is_polar": false, "nearest_neighbours_Å": {"Zn–Zn": 2.55, "Ag–Zn": 2.74, "La–Ag": 3.1}, "neighbours": {"La": "5 Ag at 3.10 to 3.46 Å, 8 Zn at 3.26 to 3.52 Å and 3 La (1 at 3.79 and 2 at 3.81 Å)", "Ag": "5 Zn (2 at 2.74, 1 at 2.80 and 2 at 2.98 Å) and 5 La at 3.10 to 3.46 Å", "Zn1": "2 Zn at 2.55 Å (180° apart), 4 Ag at 2.98 Å and 6 La (2 at 3.37 and 4 at 3.52 Å)", "Zn2": "2 Zn at 2.55 and 2.59 Å, 3 Ag (2 at 2.74 and 1 at 2.80 Å) and 5 La (2 at 3.26, 2 at 3.30 and 1 at 3.38 Å)"}, "shortest_distances_of_other_pairs_Å": {"Ag–Ag": 3.67}, "lowest_mixture_of_other_formulas": [{"formula": "LaAgZn", "space_group": "Imm2", "share_of_atoms": 0.429, "formation_energy_eV_per_atom": -0.352, "structure_is_by_analogy": true}, {"formula": "LaZn4", "space_group": "Cmcm", "share_of_atoms": 0.357, "formation_energy_eV_per_atom": -0.372, "structure_is_from": "the Materials Project"}, {"formula": "LaAg2", "space_group": "Imma", "share_of_atoms": 0.214, "formation_energy_eV_per_atom": -0.3, "structure_is_from": "the Materials Project"}], "energy_above_that_mixture_meV_per_atom": 38}, "structure": {"cell": {"a": 10.478, "b": 4.691, "c": 6.754, "beta": 112.81}, "sites": [["La", "4i", 0.3485, 0, 0.2307], ["Ag", "4i", 0.3497, 0, 0.7429], ["Zn", "2a", 0, 0, 0], ["Zn", "4i", 0.088, 0, 0.4083]], "relaxed_in": "r²SCAN", "before_relaxation": {"source": "a calculated one from the Alexandria database", "space_group": "C2/m", "cell": {"a": 10.518, "b": 4.711, "c": 6.838, "beta": 113.03}, "sites": [["La", "4i", 0.347, 0, 0.2357], ["Ag", "4i", 0.3552, 0, 0.7579], ["Zn", "2a", 0, 0, 0], ["Zn", "4i", 0.0919, 0, 0.4136]]}}, "notes_on_the_results": {"notes": ["DFT reaches this structure both by itself and after a learned potential has taken the relaxation's first steps. No distortion of lower symmetry was looked for, except any that an order of spins or orbitals brings, so the crystal may be unstable against one.", "No lower state came from starting with parallel or opposed spins."]}, "run_times": {"relaxation_and_ground_state": ["The learned potential PET-MAD, first guess at the structure, which DFT may not use (7 atoms): 11 s on 4 vCPUs (AMD EPYC).", "r²SCAN single point, 9 runs (7 atoms): from 9 s (240 k-points, light settings) to 29 s (576 k-points) on 4 vCPUs (AMD EPYC), summing to 2.8 min.", "r²SCAN single point, 4 runs (14 atoms, 120 k-points, spin-polarised, light settings): 15 to 24 s each on 16 vCPUs (AMD EPYC), summing to 73 s.", "r²SCAN relaxation, 3 runs (7 atoms): from 9 s (240 k-points, 7 steps) to 18 s (576 k-points, 5 steps) on 16 vCPUs (AMD EPYC), summing to 41 s.", "r²SCAN relaxation (7 atoms, 100 k-points, 4 steps): 12 s on 4 vCPUs (AMD EPYC).", "r²SCAN single point with band energies (7 atoms, 288 k-points, bands at 424 k-points): 11 s on 16 vCPUs (AMD EPYC).", "Together these used 46 vCPU-minutes."]}}